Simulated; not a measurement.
{"material": "amorphous SiO₂/largely crystalline HfO₂ with an oxide layer of 75% Sr and 25% Ba", "family": "dipole layers between amorphous silica and largely crystalline hafnia", "design": {"dopant": "Ba", "codopant": "Sr", "share": 75}, "added_cations_1e14_per_cm2": {"Ba": 1.81, "Sr": 5.44}, "method": "Learned potentials made this structure. NEP89 quenched the two films, and PET-MAD relaxed them, and then, with every mass set to 25 u, melted the middle of the stack at 5000 K, held it at 3200 K for 4.5 ps, cooled it to 1400 K in 9 ps and then to 100 K, and relaxed it. r²SCAN at 500 eV (PAW, Γ point, dipole correction) then relaxed it for up to 12 steps, towards 0.12 eV/Å. Atoms tagged 0 stayed where the potentials put them, and those tagged 2 moved as one body. The undoped stacks' and crystalline oxides' values were calculated beforehand in the DFT code, with the same PAW files. A threshold shift is the vacuum step of a blank, which is the same stack with a layer of HfO₂, less this stack's.", "check_against_measurements": "This method missed its check: for six elements, differences between mean shifts were 0.32 V off, where 0.25 was allowed and predicting no change gives 0.44. That supports a large change's direction, and not its size. The other quantities are unchecked. No measured shift was compared for Ba. Measured with Sr alone, in other stacks: the most negative of five caps of unknown dose (Kirsch et al., Applied Physics Letters, 2008), whose shifts were 0.25 to 0.6 V in size (Sivasubramani et al., VLSI Symposium 2007).", "limits": "There is no silicon channel, gate metal or fixed charge, and the layer was put at the interface by hand. The potentials have no explicit long-range electrostatics. PET-MAD's energies favour large dipoles more than r²SCAN's do, so it probably exaggerates differences between layers. The slab's free faces can set its gap. The melt's height is fixed by an assumed volume for each oxide, which the added thickness mostly repeats.", "note": "This is one small glass. Its step scatters from glass to glass by 0.6 to 1.2 V, depending on the layer, so only the mean of many is a prediction. A state's shares are as the DFT code divides it among the atoms, and another division would give other shares.", "zero_of_the_shifts": "The blank only adds HfO₂ to HfO₂, which should shift nothing, yet its vacuum step lies 0.26 ± 0.05 V from that of the stack with no layer, for an unknown cause. So the zero of these shifts is unsure by about that much, and those from the blank were mostly more negative than the measured ones.", "threshold_shift_of_all_cells_V": {"mean": -1.08, "standard_error": 0.088, "cells": 127, "mean_from_the_stack_with_no_layer": -0.823}, "r2SCAN": {"vacuum_step_hafnia_less_silica_eV": -1.197, "slab_gap_eV": 4.156, "highest_filled_state_shares": {"Si": 0.0, "O": 0.94, "Hf": 0.05, "Sr": 0.0, "Ba": 0.0}, "lowest_empty_state_shares": {"Si": 0.0, "O": 0.43, "Hf": 0.55, "Sr": 0.02, "Ba": 0.0}, "threshold_shift_V": -0.069, "largest_force_left_eV_per_angstrom": 0.114, "dopants": {"Ba": {"effective_coordination_number": 6.59, "oxygen_bond_angstrom": 2.744, "share_of_its_oxygens_on_Si": 0.27, "share_of_its_oxygens_on_Hf": 0.73}, "Sr": {"effective_coordination_number": 5.28, "oxygen_bond_angstrom": 2.562, "share_of_its_oxygens_on_Si": 0.45, "share_of_its_oxygens_on_Hf": 0.66}}, "Si_O_Si_bridges": 44, "oxygens_on_one_Si": 9, "O_O_bonds": 0}, "structure_from_the_learned_potentials": {"cell_angstrom": [10.5, 10.5, 29.0], "elements": "Si O Si O O O O O O Si O O Si O O O Si O O O Si O O O Si O O O O O Si O Si Si Si Si Si Si O O O O O Si Si O O O Si O O Si O Si Si O O Si O Si O O O O Si O O O O O Si O O O O Hf O O O O Hf O O Hf O Hf Hf O O O O O Hf O Hf O Hf O Hf Hf Hf O Hf O Hf O Hf O Hf O O Hf O O Hf O Hf O O O O O O Hf Hf Hf Hf O O O O Hf O O O O O O O O O Hf O O Sr O O Sr Sr O Ba Ba O O Sr Sr O O O Sr", "tags": "1101011001111011100000001111101011110001110010010010100110011011100100011222211212221212111121121112121222112221121122111211122112222222111122121111111111111111", "positions_angstrom": [[9.262, 5.257, 13.169], [7.4, 10.32, 12.494], [9.562, 9.841, 6.476], [0.027, 8.769, 12.224], [8.583, 8.67, 5.868], [1.916, 4.18, 18.321], [2.526, 1.702, 11.764], [3.155, 3.699, 8.031], [9.185, 4.072, 5.771], [4.837, 6.779, 10.675], [2.766, 0.116, 9.839], [0.278, 0.3, 10.649], [7.382, 8.326, 9.694], [2.905, 9.26, 7.764], [3.995, 8.116, 9.84], [6.422, 3.662, 10.188], [2.779, 9.035, 9.362], [1.441, 1.63, 7.467], [7.373, 2.01, 5.951], [2.531, 6.176, 7.481], [7.741, 3.559, 6.402], [5.068, 5.57, 7.761], [2.299, 7.861, 5.54], [6.284, 1.317, 8.222], [1.687, 1.151, 10.45], [1.381, 2.597, 9.735], [8.996, 8.599, 10.135], [8.256, 4.822, 11.935], [5.127, 0.826, 11.452], [8.574, 0.166, 7.493], [6.661, 0.308, 11.155], [7.752, 3.458, 8.058], [3.578, 8.35, 13.075], [7.005, 2.5, 9.203], [6.653, 4.324, 11.694], [3.793, 0.823, 12.393], [7.122, 0.737, 6.966], [2.515, 6.272, 5.863], [0.587, 4.054, 7.486], [2.196, 7.511, 13.318], [4.057, 1.579, 13.768], [3.783, 5.642, 9.894], [2.121, 0.061, 5.563], [1.067, 1.28, 5.898], [0.577, 7.626, 13.241], [4.037, 5.784, 5.386], [10.129, 0.573, 5.563], [1.265, 8.503, 9.858], [3.575, 5.255, 8.315], [0.416, 9.106, 6.988], [6.406, 3.375, 12.984], [7.108, 8.424, 6.567], [8.5, 5.978, 14.375], [5.492, 5.781, 6.2], [1.964, 9.177, 6.438], [6.583, 9.674, 10.025], [3.176, 9.824, 12.558], [1.657, 3.068, 8.203], [7.347, 8.009, 8.126], [0.426, 3.18, 15.022], [10.025, 3.903, 13.777], [6.373, 9.893, 6.407], [6.457, 7.145, 10.336], [0.201, 1.633, 14.724], [10.474, 9.152, 10.63], [0.985, 2.749, 5.189], [1.237, 5.369, 5.315], [7.575, 1.526, 10.446], [6.233, 7.219, 5.934], [6.572, 4.59, 5.874], [0.334, 4.105, 5.886], [0.008, 6.199, 12.678], [3.414, 8.965, 16.8], [2.063, 8.305, 21.991], [0.3, 3.371, 23.806], [3.812, 7.191, 22.278], [5.557, 5.785, 21.792], [0.628, 1.794, 20.083], [4.09, 1.915, 20.037], [7.316, 0.564, 23.743], [5.874, 10.482, 19.821], [3.808, 3.375, 23.804], [0.306, 0.562, 23.749], [3.805, 1.94, 22.279], [4.419, 8.558, 14.438], [0.312, 7.188, 22.284], [8.598, 5.652, 19.56], [7.303, 3.374, 23.802], [9.729, 1.076, 17.81], [7.094, 5.853, 17.994], [1.543, 9.641, 18.869], [9.208, 7.132, 18.147], [9.054, 4.524, 23.379], [6.985, 1.658, 20.152], [5.568, 5.974, 19.554], [2.05, 0.528, 21.794], [7.827, 0.825, 17.203], [1.925, 6.816, 18.012], [0.27, 2.772, 18.287], [2.054, 4.523, 23.379], [3.104, 8.359, 18.685], [5.555, 3.056, 21.984], [3.306, 3.983, 16.879], [3.804, 5.815, 23.745], [0.302, 1.938, 22.277], [3.818, 8.623, 23.806], [7.424, 7.926, 17.713], [0.264, 7.022, 20.231], [5.557, 4.525, 23.373], [7.311, 8.624, 23.804], [5.562, 8.308, 21.982], [4.6, 7.432, 16.099], [4.577, 4.527, 18.597], [9.055, 5.784, 21.798], [1.634, 5.704, 19.661], [7.519, 2.844, 17.69], [9.065, 9.776, 23.375], [9.065, 8.306, 21.991], [7.263, 7.123, 20.19], [3.957, 9.82, 19.78], [5.835, 0.785, 17.987], [0.316, 8.621, 23.811], [3.6, 6.804, 20.105], [5.926, 2.888, 18.847], [2.405, 0.872, 19.565], [7.307, 1.94, 22.273], [5.564, 9.773, 23.374], [6.522, 7.547, 15.874], [8.342, 9.366, 16.556], [5.559, 0.531, 21.792], [7.303, 5.816, 23.751], [7.311, 7.191, 22.278], [3.808, 0.564, 23.747], [2.053, 3.052, 21.994], [9.06, 0.531, 21.788], [2.048, 5.78, 21.796], [5.175, 7.619, 18.173], [2.016, 1.729, 17.75], [7.32, 1.229, 15.385], [4.108, 5.52, 15.803], [0.306, 5.813, 23.756], [2.063, 9.774, 23.379], [7.437, 9.514, 19.052], [9.054, 3.058, 21.986], [7.975, 8.518, 14.178], [4.788, 2.79, 16.73], [10.236, 3.695, 16.428], [9.774, 9.534, 19.786], [0.073, 6.212, 16.405], [0.034, 8.009, 14.704], [0.825, 10.157, 16.188], [6.899, 4.3, 15.694], [5.431, 5.386, 11.729], [1.982, 3.751, 15.155], [3.785, 3.914, 13.076], [8.462, 1.81, 13.292], [6.942, 4.4, 19.936], [4.475, 7.465, 12.137], [10.238, 4.505, 19.336], [4.83, 0.567, 15.716]]}, "structure_after_r2SCAN": {"cell_angstrom": [10.5, 10.5, 29.0], "elements": "Si O Si O O O O O O Si O O Si O O O Si O O O Si O O O Si O O O O O Si O Si Si Si Si Si Si O O O O O Si Si O O O Si O O Si O Si Si O O Si O Si O O O O Si O O O O O Si O O O O Hf O O O O Hf O O Hf O Hf Hf O O O O O Hf O Hf O Hf O Hf Hf Hf O Hf O Hf O Hf O Hf O O Hf O O Hf O Hf O O O O O O Hf Hf Hf Hf O O O O Hf O O O O O O O O O Hf O O Sr O O Sr Sr O Ba Ba O O Sr Sr O O O Sr", "tags": "1101011001111011100000001111101011110001110010010010100110011011100100011222211212221212111121121112121222112221121122111211122112222222111122121111111111111111", "positions_angstrom": [[9.038, 5.259, 13.063], [7.126, 10.266, 12.39], [9.562, 9.841, 6.476], [-0.087, 8.843, 12.172], [8.583, 8.67, 5.868], [1.443, 3.958, 18.293], [2.354, 1.74, 11.716], [3.155, 3.699, 8.031], [9.185, 4.072, 5.771], [4.671, 6.84, 10.707], [2.614, 0.18, 9.779], [0.123, 0.35, 10.573], [7.273, 8.385, 9.678], [2.905, 9.26, 7.764], [3.88, 8.197, 9.907], [6.267, 3.699, 10.098], [2.671, 9.089, 9.358], [1.441, 1.63, 7.467], [7.373, 2.01, 5.951], [2.531, 6.176, 7.481], [7.741, 3.559, 6.402], [5.068, 5.57, 7.761], [2.299, 7.861, 5.54], [6.284, 1.317, 8.222], [1.525, 1.194, 10.406], [1.262, 2.653, 9.711], [8.871, 8.646, 10.132], [8.099, 4.908, 11.762], [4.962, 0.894, 11.258], [8.574, 0.166, 7.493], [6.494, 0.341, 11.038], [7.752, 3.458, 8.058], [3.308, 8.421, 13.058], [6.945, 2.533, 9.183], [6.515, 4.38, 11.595], [3.671, 0.887, 12.25], [7.122, 0.737, 6.966], [2.515, 6.272, 5.863], [0.587, 4.054, 7.486], [1.893, 7.738, 13.528], [3.98, 1.678, 13.593], [3.693, 5.697, 9.869], [2.121, 0.061, 5.563], [1.067, 1.28, 5.898], [0.276, 7.704, 13.251], [4.037, 5.784, 5.386], [10.129, 0.573, 5.563], [1.149, 8.557, 9.819], [3.575, 5.255, 8.315], [0.416, 9.106, 6.988], [6.26, 3.438, 12.881], [7.108, 8.424, 6.567], [8.206, 5.899, 14.274], [5.492, 5.781, 6.2], [1.964, 9.177, 6.438], [6.484, 9.767, 9.851], [3.067, 9.876, 12.418], [1.657, 3.068, 8.203], [7.347, 8.009, 8.126], [0.067, 3.123, 14.886], [9.758, 3.869, 13.61], [6.373, 9.893, 6.407], [6.293, 7.296, 10.405], [-0.147, 1.574, 14.583], [10.351, 9.203, 10.587], [0.985, 2.749, 5.189], [1.237, 5.369, 5.315], [7.468, 1.586, 10.461], [6.233, 7.219, 5.934], [6.572, 4.59, 5.874], [0.334, 4.105, 5.886], [-0.194, 6.243, 12.676], [2.803, 8.841, 16.616], [1.456, 8.214, 21.847], [-0.306, 3.28, 23.662], [3.205, 7.1, 22.134], [4.951, 5.694, 21.648], [0.016, 1.683, 19.947], [3.48, 1.764, 19.915], [6.71, 0.474, 23.599], [5.216, 10.471, 19.655], [3.201, 3.284, 23.66], [-0.3, 0.471, 23.605], [3.199, 1.849, 22.135], [4.246, 8.684, 14.353], [-0.295, 7.097, 22.14], [8.098, 5.643, 19.445], [6.697, 3.283, 23.658], [9.126, 0.98, 17.678], [6.598, 5.784, 17.896], [0.927, 9.457, 18.764], [8.662, 7.158, 18.017], [8.448, 4.433, 23.235], [6.384, 1.617, 20.022], [5.036, 5.935, 19.446], [1.444, 0.437, 21.65], [7.22, 0.762, 17.072], [1.41, 6.584, 17.837], [-0.276, 2.649, 18.135], [1.447, 4.432, 23.235], [2.504, 8.222, 18.498], [4.949, 2.965, 21.84], [2.819, 4.063, 16.788], [3.198, 5.724, 23.601], [-0.305, 1.847, 22.133], [3.212, 8.532, 23.662], [6.855, 7.867, 17.589], [-0.361, 6.843, 20.078], [4.95, 4.434, 23.229], [6.705, 8.533, 23.66], [4.956, 8.217, 21.838], [4.121, 7.4, 15.933], [4.052, 4.502, 18.5], [8.448, 5.693, 21.654], [1.061, 5.545, 19.521], [7.001, 2.81, 17.56], [8.458, 9.685, 23.231], [8.459, 8.215, 21.846], [6.699, 7.107, 20.048], [3.358, 9.692, 19.578], [5.231, 0.811, 17.838], [-0.29, 8.53, 23.667], [3.023, 6.733, 19.965], [5.434, 2.888, 18.717], [1.796, 0.715, 19.443], [6.701, 1.849, 22.129], [4.958, 9.682, 23.23], [6.059, 7.301, 15.76], [7.702, 9.311, 16.397], [4.953, 0.44, 21.648], [6.696, 5.726, 23.607], [6.705, 7.1, 22.134], [3.202, 0.474, 23.603], [1.446, 2.961, 21.85], [8.454, 0.44, 21.644], [1.442, 5.689, 21.652], [4.612, 7.534, 17.989], [1.4, 1.51, 17.635], [6.784, 1.209, 15.263], [3.641, 5.52, 15.597], [-0.301, 5.722, 23.612], [1.457, 9.682, 23.235], [6.792, 9.512, 18.882], [8.448, 2.967, 21.842], [7.396, 8.422, 14.071], [4.251, 2.843, 16.577], [9.801, 3.611, 16.262], [9.135, 9.5, 19.641], [-0.542, 6.158, 16.26], [-0.478, 8.025, 14.625], [0.214, 10.066, 16.12], [6.45, 4.31, 15.566], [5.322, 5.466, 11.683], [1.603, 3.687, 15.071], [3.576, 4.005, 12.999], [8.113, 1.758, 13.283], [6.413, 4.379, 19.845], [4.021, 7.316, 12.168], [9.67, 4.43, 19.091], [4.184, 0.604, 15.632]]}, "run_times": ["melt and quench of 2 cells with the learned potential PET-MAD, 64 runs (160 atoms): 2,636 to 7,212 s each on 4 vCPUs (AMD EPYC, Intel Xeon).", "r²SCAN relaxation, 127 runs (160 atoms): 93 to 1,221 s each on 16 vCPUs (AMD EPYC, Intel Xeon).", "HSE06 single point, 4 runs (160 atoms): 686 to 1,504 s each on 16 vCPUs (AMD EPYC, Intel Xeon)."]}